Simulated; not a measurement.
{"formula": "Li2Ni3F8", "space_group": "C2/m", "property": "electric field gradients and quadrupole couplings", "method": {"name": "r²SCAN+U (U = 2.4 eV on Ni)", "program": "our DFT code", "known_error": "In our tests on 74 crystals, none a known magnet or with a U, 83 quadrupole couplings lay typically 10% from the measured ones, but small ones can be far off, and in four salts with nearly degenerate d orbitals Fe's Mössbauer splittings were mostly 1.6 to 3 times too large."}, "notes": ["The gradients are for atoms at rest. Vzz is the tensor's principal value of largest size. A coupling is the size of eQVzz/h, for the isotope's tabulated quadrupole moment Q (Stone, IAEA, INDC(NDS)-0833, 2021). A site's number counts its element's sites in the structure's order.", "The gradients are those of the magnetic state, whose order, uneven filling of the orbitals or slight distortion can give a site a gradient or an asymmetry that the structure's symmetry forbids. Where it makes a site's atoms differ, the largest is given. An NQR line leaves out the hyperfine field of that order, which would split it.", "The remaining notes are on the crystal's structure and ground state.", "In our tests on five chlorides and bromides, the gap in r²SCAN with a U was up to 1.5 eV too narrow. We have tested no fluoride, whose gap may be several eV too narrow.", "r²SCAN+U can choose the wrong magnetic order, or give one to a crystal that really has none."], "caution": "Some of these results are doubtful; see the notes after them.", "structure": {"cell": {"a": 10.038, "b": 6.016, "c": 5.16, "beta": 111.76}, "sites": [["Li", "4i", 0.3215, 0, 0.8619], ["Ni", "2a", 0, 0, 0], ["Ni", "4h", 0, 0.26, 0.5], ["F", "4i", 0.1154, 0, 0.744], ["F", "4i", 0.3833, 0, 0.2567], ["F", "8j", 0.1108, 0.2415, 0.252]], "relaxed_in": "r²SCAN+U (U = 2.4 eV on Ni)", "starting_structure": "a calculated one from the Alexandria database"}, "values": {"sites": {"Li": {"Vzz_1e21_V_per_m2": 0.054, "asymmetry": 0.31, "Vzz_axis": "at 76° to its shortest bond (to F)", "isotope": "7Li", "quadrupole_coupling_size_MHz": 0.053, "highest_NQR_line_MHz": 0.027}, "Ni1": {"Vzz_1e21_V_per_m2": 4.38, "asymmetry": 0.01, "isotope": "61Ni", "quadrupole_coupling_size_MHz": 17.2, "highest_NQR_line_MHz": 8.59}, "Ni2": {"Vzz_1e21_V_per_m2": -2.6, "asymmetry": 0.12, "isotope": "61Ni", "quadrupole_coupling_size_MHz": 10.2, "highest_NQR_line_MHz": 5.1}, "F1": {"Vzz_1e21_V_per_m2": -1.06, "asymmetry": 0.68}, "F2": {"Vzz_1e21_V_per_m2": -7.54, "asymmetry": 0.08}, "F3": {"Vzz_1e21_V_per_m2": -7.46, "asymmetry": 0.27}}}, "ground_state": {"method": "r²SCAN+U", "program": "our DFT code", "energy_above_hull_meV_per_atom": 41, "magnetic_order": "ferromagnetic", "kind_of_order_is_decided_in_this_method": false}, "notes_on_the_results": {"notes": ["The gradient at Ni1 and Ni2 is less sure than the known error says. In our repeats of gradients over 0.3 × 10²¹ V/m² that passed our other checks, our DFT code's and VASP's sizes differed by over a quarter at 17 of 48 sites of Ni and 12 of 44 of Ir, against 4% of all others.", "The remaining notes are on the crystal's structure and ground state.", "The magnetic order is undecided, since the lowest states are too close to rank with confidence."]}, "run_times": {"this_property": ["Our DFT code, r²SCAN+U single point with electric field gradients (13 atoms, 252 k-points, spin-polarised): 23 s on 16 vCPUs (Intel Xeon)."]}}